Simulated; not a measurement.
{"formula": "ScGeSbO6", "space_group": "P4_2nm", "property": "Mössbauer parameters", "of": {"nucleus": "121Sb"}, "method": {"name": "r²SCAN", "program": "dft", "known_error": "In our tests its isomer shifts missed 16 measured ones by 0.5 mm/s on average, and its quadrupole couplings missed 83 measured ones of various elements, three of them Sb's, by 10% in the median."}, "notes": ["The parameters are for atoms at rest. Velocities are for the γ ray of 37.13 keV. The coupling is eQVzz, for the ground level's tabulated quadrupole moment Q of −543 mb (Stone, IAEA, INDC(NDS)-0833, 2021).", "The isomer shift is against InSb, from the density at the nucleus by a straight line that is fitted to the measured shifts of 16 sites. In our tests that line put InSb itself at +0.47 mm/s, and not at zero. How well it ranks similar crystals hasn't been tested.", "Spin–orbit coupling is left out, which can move the gradients at and beside Sb. In our tests it moved some heavy elements' by next to nothing, and Bi's in Bi₂Se₃ by over half.", "The remaining notes are on the crystal's structure and ground state.", "The gap in r²SCAN is typically 20 to 30% too narrow, by our tests."], "values": {"sites": {"Sb": {"isomer_shift_mm_per_s": 8.28, "quadrupole_coupling_mm_per_s": 1.99, "Vzz_1e21_V_per_m2": -4.54, "asymmetry": 0.16, "Vzz_axis": "along c"}}}, "structure": {"cell": {"a": 4.631, "c": 9.16}, "sites": [["Sc", "2a", 0, 0, 0], ["Ge", "2a", 0, 0, 0.332], ["Sb", "2a", 0, 0, 0.6668], ["O", "4c", 0.184, 0.184, 0.4934], ["O", "4c", 0.1955, 0.1955, 0.1784], ["O", "4c", 0.2069, 0.2069, 0.8257]], "relaxed_in": "r²SCAN", "starting_structure": "a calculated one from the Alexandria database"}, "ground_state": {"method": "r²SCAN", "program": "dft", "energy_above_hull_meV_per_atom": 48, "magnetic_order": "none"}, "notes_on_the_results": {"notes": ["By Löwdin's projections, Sb's valence shell holds 0.98 s and 1.75 p electrons, of which the p orbital along the axis of Vzz holds 0.58 electrons, and the two across it 0.58 each on average. These counts move charge from anions to cations, so they compare only between sites with like neighbours, and to about 0.03 electron. In our tests an imbalance of under 0.2 electron followed the gradient poorly. In a few test crystals an s electron was worth about −19 mm/s of shift, and a p electron +1.", "The remaining notes are on the crystal's structure and ground state.", "The crystal lies 48 meV per atom above another structure of this formula, one from our own calculations in space group P321."]}, "run_times": {"this_property": ["r²SCAN single point with electric field gradients (18 atoms, 192 k-points): 19 s on 4 vCPUs (AMD EPYC).", "r²SCAN single point (18 atoms, 192 k-points): 17 s on 4 vCPUs (AMD EPYC).", "Together these used 2.4 vCPU-minutes."]}}